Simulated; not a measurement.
{"formula": "RbK2CdF5", "space_group": "Immm", "property": "Bader charges", "method": {"name": "r²SCAN, with Bader's analysis of the density", "program": "our DFT code", "known_error": "In our tests on over 100 crystals, our DFT code's and VASP's mean charges of an element differed by 0.01 e in the median, and by about 0.3 e at most, in perchlorates, where our DFT code's match a calculation with all the electrons."}, "notes": ["A Bader charge is not an oxidation state: in a salt it's usually smaller, and in an alloy it also counts how the atoms share the space.", "Our own script averages the atoms' charges, and gives any maximum of the density on a bond between two like atoms of a non-metal or metalloid to those atoms.", "The remaining notes are on the crystal's structure and ground state.", "The gap of a halide in r²SCAN is typically 25 to 35% too narrow, by our tests."], "structure": {"cell": {"a": 4.318, "b": 6.257, "c": 12.578}, "sites": [["Rb", "2a", 0, 0, 0], ["K", "4j", 0.5, 0, 0.2882], ["Cd", "2c", 0.5, 0.5, 0], ["F", "2d", 0.5, 0, 0.5], ["F", "8l", 0, 0.2421, 0.3701]], "relaxed_in": "r²SCAN", "starting_structure": "a calculated one from the Alexandria database"}, "values": {"mean_charges_e": {"Rb": 0.91, "K": 0.88, "Cd": 1.46, "F": -0.83}, "mean_basin_volumes_Å3": {"Rb": 27.8, "K": 19.6, "Cd": 13.5, "F": 17.0}}, "ground_state": {"method": "r²SCAN", "program": "our DFT code", "energy_above_hull_meV_per_atom": 21, "magnetic_order": "none"}, "notes_on_the_results": {"notes": ["The basins leave out 3% of the cell, where the density is under 0.001 electrons per bohr³."]}, "run_times": {"this_property": ["Our DFT code, r²SCAN single point with Bader charges (9 atoms, 240 k-points): 17 s on 4 vCPUs (Intel Xeon)."]}}